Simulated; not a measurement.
{"formula": "Ba4RhO6", "space_group": "R-3c", "property": "Bader charges", "method": {"name": "r²SCAN, with Bader's analysis of the density", "program": "our DFT code", "known_error": "In our tests on over 100 crystals, our DFT code's and VASP's mean charges of an element differed by 0.01 e in the median, and by about 0.3 e at most, in perchlorates, where our DFT code's match a calculation with all the electrons."}, "notes": ["Sites are numbered by element in the order of the structure's list, and are given only where an element's atoms differ by 0.05 e or more.", "A Bader charge is not an oxidation state: in a salt it's usually smaller, and in an alloy it also counts how the atoms share the space.", "Our own script averages the atoms' charges, and gives any maximum of the density on a bond between two like atoms of a non-metal or metalloid to those atoms.", "The remaining notes are on the crystal's structure and ground state.", "r²SCAN can choose the wrong magnetic order, or give one to a crystal that really has none."], "caution": "The crystal's structure or ground state is in some doubt; see the notes after the results.", "structure": {"cell": {"a": 10.223, "c": 12.652}, "sites": [["Ba", "6a", 0, 0, 0.25], ["Ba", "18e", 0.3691, 0, 0.25], ["Rh", "6b", 0, 0, 0], ["O", "36f", 0.0219, 0.176, 0.4064]], "relaxed_in": "r²SCAN", "starting_structure": "a calculated one from the Alexandria database"}, "values": {"mean_charges_e": {"Ba": 1.52, "Rh": 1.45, "O": -1.25}, "charges_of_unlike_sites_e": {"Ba1": 1.47, "Ba2": 1.54}, "mean_basin_volumes_Å3": {"Ba": 23.7, "Rh": 11.1, "O": 14.2}}, "ground_state": {"method": "r²SCAN", "program": "our DFT code", "energy_above_hull_meV_per_atom": 0, "magnetic_order": "antiferromagnetic"}, "notes_on_the_results": {"notes": ["The remaining notes are on the crystal's structure and ground state.", "A distortion to a lower symmetry strains the crystal by up to 0.5% and shifts atoms by up to 0.05 Å, which is averaged out in the structure that is given.", "Without a U, the gap in r²SCAN of a compound with moments on an open d shell can be several times too narrow.", "The ground state leaves out spin–orbit coupling, which is strong on Rh, and can change or remove the moments, and with them the order and any gap."]}, "run_times": {"this_property": ["Our DFT code, r²SCAN single point with Bader charges (44 atoms, 54 k-points, spin-polarised): 2.5 min on 16 vCPUs (AMD EPYC)."]}}